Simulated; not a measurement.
{"material": "amorphous Si₆₅Al₂₃Ba₁₂ oxynitride with 19% N", "nominal_atomic_percent": {"Al": 8.81, "Ba": 4.59, "N": 11.73, "O": 49.99, "Si": 24.89}, "how_its_cells_were_made": "The learned potential PET-MAD-S 1.6 cooled 6 melts of about 98 atoms (starting temperature 3700 to 4300 K) at 81 to 95 K/ps, with its pressure corrected to DFT's, to 45% of their starting temperature, and then to 300 K in a few ps. VASP, in r²SCAN+rVV10 without spin, then relaxed each glass's atoms and volume at 0 K. Springs kept the hot anions from pairing. So fast a quench leaves more disorder than a real glass has, and the composition may really crystallise or unmix.", "cell": "Number 3 of 6. One cell's values scatter about the glass's.", "atoms_in_the_cell": {"Al": 9, "Ba": 4, "N": 11, "O": 49, "Si": 24}, "structure": {"method": "A learned potential's quench, last relaxed in r²SCAN+rVV10 by our DFT code.", "cubic_cell_side_angstrom": 11.131, "positions_angstrom": {"Al": [[5.03, 0.54, 1.35], [0.25, 10.4, 9.12], [7.17, 4.82, 4.74], [5.15, 0.56, 7.32], [9.65, 6.48, 6.35], [4.21, 8.81, 6.01], [10.94, 1.2, 2.26], [4.13, 3.69, 0.66], [6.95, 10.46, 9.85]], "Ba": [[3.89, 5.76, 3.68], [1.69, 2.19, 9.75], [7.58, 3.23, 1.22], [9.23, 7.8, 10.33]], "N": [[5.47, 1.5, 5.73], [0.49, 8.65, 3.69], [6.03, 0.52, 10.88], [10.47, 1.52, 8.22], [5.41, 3.39, 10.17], [7.26, 6.71, 1.04], [10.57, 8.07, 6.1], [4.55, 10.03, 2.03], [8.56, 3.82, 8.48], [2.14, 8.54, 1.27], [2.27, 8.86, 6.15]], "O": [[0.76, 10.88, 2.1], [4.59, 7.38, 1.58], [11.01, 0.3, 10.51], [5.75, 10.47, 4.46], [3.89, 5.13, 8.53], [6.56, 10.81, 8.0], [8.82, 1.88, 10.26], [10.06, 9.6, 8.34], [4.9, 6.3, 10.48], [6.7, 8.64, 2.91], [2.05, 1.84, 3.7], [3.2, 3.65, 2.17], [6.75, 6.12, 3.67], [10.65, 8.46, 1.47], [6.52, 5.48, 8.47], [5.37, 3.37, 7.46], [3.71, 9.0, 10.63], [2.3, 6.89, 9.98], [9.17, 2.14, 5.99], [9.11, 6.42, 8.06], [7.97, 5.48, 6.18], [10.22, 1.9, 3.67], [8.13, 3.59, 3.94], [0.78, 2.56, 1.57], [2.87, 4.5, 10.83], [8.55, 10.41, 10.6], [5.53, 4.19, 5.01], [5.6, 1.44, 2.77], [0.89, 9.01, 9.97], [8.9, 7.52, 3.26], [4.06, 10.31, 7.07], [1.62, 10.93, 8.14], [0.69, 2.18, 6.03], [4.34, 1.26, 8.76], [7.05, 8.79, 9.17], [10.48, 5.25, 5.42], [5.7, 8.37, 6.82], [10.98, 6.11, 2.92], [2.46, 0.41, 5.69], [1.52, 6.57, 4.95], [7.73, 1.03, 4.12], [5.31, 4.83, 1.42], [10.38, 10.89, 6.1], [3.98, 1.8, 0.38], [9.43, 1.0, 1.38], [8.19, 9.18, 6.64], [1.32, 4.24, 3.78], [4.4, 8.35, 4.31], [3.23, 3.02, 5.79]], "Si": [[3.44, 5.75, 9.97], [6.86, 9.16, 7.59], [4.89, 3.05, 5.95], [10.49, 1.37, 6.54], [7.41, 7.21, 2.66], [10.45, 7.65, 2.9], [2.16, 8.38, 10.65], [9.81, 9.46, 6.75], [5.34, 9.32, 3.39], [8.0, 5.22, 7.86], [3.84, 8.8, 1.15], [9.25, 2.44, 8.8], [6.12, 0.9, 4.26], [1.81, 3.1, 2.69], [8.84, 2.18, 4.4], [5.65, 6.32, 0.8], [0.87, 9.3, 2.13], [2.11, 1.91, 5.3], [9.48, 0.53, 10.99], [0.98, 8.14, 5.28], [0.45, 5.48, 4.3], [5.06, 1.72, 10.15], [5.35, 4.36, 8.74], [2.41, 10.41, 6.83]]}}, "density": {"method": "The volume that VASP's r²SCAN+rVV10 gave after the learned potential's quench.", "known_error": "It was 4% from the measured density (root mean square) in 45 oxide glasses and dense films.", "g_per_cm3": 2.89}, "thermal_conductivity": {"method": "Calculated by the harmonic theory of Allen and Feldman, in r²SCAN+rVV10 without spin, by our plane-wave PAW DFT code. That relaxed the cell's atoms again at its volume, to 0.003 eV/Å, and found its force constants by perturbation theory, at 500 eV and Γ. They were interpolated to 4×4×4 wavevectors, with the long-ranged forces of the Born charges. A mode's diffusivity sums its couplings to the others by the heat flux, and we gave that sum's delta function a Gaussian's standard deviation of 1.5 meV, which is four spacings of the lower half of the modes. The modes have Bose–Einstein statistics, and the structure is frozen at every temperature. Anharmonicity, the long free paths of sound waves, any electrons' heat and a film's interfaces are left out.", "known_error": "It usually reads low, and it failed its check on films. For about 55 bulk oxide glasses at room temperature, it gave a median 0.8 of the measured value, and 0.65 to 1.1 for eight in ten. About a quarter of those were measured as diffusivities, which we multiplied by our own heat capacities. For 19 oxide and nitride films the median was 0.8 too, but that range was 0.5 to 1.6, and it predicted the changes between one laboratory's films no better than assuming none. In–Zn and In–Ga–Zn oxides read 0.45 to 0.75, and no oxide of Hf or Zr could be checked. Other temperatures are nearly unchecked, and the cold values can be much lower still, as Si₃N₄'s was at 100 K.", "cautions": ["Some of these results are doubtful; see the notes after them."], "at_300_k_w_per_m_k": 0.864, "along_x_y_and_z_at_300_k_w_per_m_k": [0.897, 0.841, 0.854], "by_temperature_w_per_m_k": {"100 K": 0.406, "150 K": 0.58, "200 K": 0.705, "250 K": 0.796, "300 K": 0.864, "400 K": 0.956, "500 K": 1.01, "600 K": 1.05}, "notes_on_the_results": {"cautions": ["In this cell, some interpolated modes away from Γ are imaginary, and are left out."]}}, "dielectric_response": {"method": "Perturbation theory in r²SCAN+rVV10 by our DFT code, on a shifted 2×2×2 mesh, with the ions' part from the harmonic modes at Γ. One soft mode can dominate that part in a cell.", "known_error": "These weren't themselves checked against measurements. In 356 oxide cells both constants were a median 2% above those of a method in VASP, whose static constant erred by about 25% against measured oxides. That one was 1.6 to 1.8 times too high for five of nine films with much La or Zr, and only 0.4 to 0.6 of the four highest measured constants, those of Nb₂O₅, SrTa₂O₆, LaLuO₃ and a bismuth borate.", "electronic_dielectric_constant": 2.62, "static_dielectric_constant": 7.1, "mean_born_charges_e": {"Al": 2.69, "Ba": 2.64, "N": -2.02, "O": -1.76, "Si": 3.06}}, "run_times": ["r²SCAN+rVV10 relaxation, perturbation theory with a field and Allen–Feldman sums in our DFT code (97 atoms): 427 s on 16 vCPUs (AMD EPYC)."]}